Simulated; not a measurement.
{"formula": "InSn2Sb", "space_group": "I-42d", "property": "optical response and colour of a metal", "method": {"name": "r²SCAN+rVV10", "program": "dft", "known_error": "In our tests on 21 metals, its reflectance near 633 nm missed the measured one by 4 percentage points in the median, but by 19 to 28 in copper, TiN and AuAl₂, and in an earlier test by 38 in VN."}, "notes": ["The spectrum is that of independent particles, without local fields or spin–orbit coupling. The free electrons' damping isn't calculated, but taken as 0.1 eV. The transitions between bands are smeared by 0.1 eV, and their lifetimes, which would smooth peaks and dips, are left out.", "A reflectance is a flat surface's at normal incidence, and the colour is that of its mirror reflection in daylight. They and ε are means over polarisations. The film is free-standing and has that mean ε, and the sunlight is AM1.5G. The sphere is far smaller than the wavelength, and a value for a range is a mean over photon energy. The dip is the lowest clear local minimum from 390 to 750 nm, and its place is only rough."], "caution": "Some of these results are doubtful; see the notes after them.", "structure": {"cell": {"a": 6.555, "c": 13.112}, "sites": [["In", "4a", 0, 0, 0], ["Sn", "8d", 0.2428, 0.25, 0.125], ["Sb", "4b", 0, 0, 0.5]], "relaxed_in": "r²SCAN+rVV10", "starting_structure": "a calculated one from the Alexandria database"}, "values": {"unscreened_plasma_energy_of_free_electrons_eV": null, "polarisation_of_plasmon_and_onset": "none, as they are those of the mean ε", "lowest_plasmon_eV": null, "interband_onset_eV": null, "reflectance_percent": {"450 nm": 46, "550 nm": 46, "633 nm": 44, "650 nm": 43}, "permittivity_at_633_nm": {"ε1": 13, "ε2": 15}, "dip_in_reflectance": {"wavelength_nm": 690, "reflectance_percent": 42}, "interband_ε2": {"0.5 eV": 4.5, "0.75 eV": 6.9, "1 eV": 18, "1.25 eV": 24, "1.5 eV": 19, "2 eV": 16, "3 eV": 17, "5 eV": 6.9}, "colour_CIELAB": {"L*": 73, "a*": 0, "b*": 0, "C*": 0}, "sunlight_absorbed_by_an_opaque_piece_percent": 53, "daylight_through_a_10_nm_film_percent": 26, "width_of_hyperbolic_range_eV": 0.0, "absorption_of_a_small_sphere_in_water_um2_per_um3": {"400 to 700 nm": 10, "700 to 1350 nm": 4.1}, "mean_interband_ε2_from_800_to_2500_nm": 16}, "ground_state": {"method": "r²SCAN+rVV10", "program": "dft", "energy_above_hull_meV_per_atom": 114, "magnetic_order": "none"}, "notes_on_the_results": {"notes": ["In this method it is a semimetal, whose few free carriers depend on how the Fermi level is smeared. Their plasma energy comes out about 0.4 eV, which is too rough to count as a value, and the plasmon gets none either.", "Up to 8 eV, the mean ε₂ of the transitions between bands has local peaks of 25 at 1.2 eV and 22 at 3.2 eV. It is already over 1 at 0.3 eV, the lowest energy that is looked at, so no onset is given.", "The absorption of a small sphere of it in water has no strong, clear peak between 0.5 and 5 eV, but rises to 72 μm² per μm³ by 5 eV. The sphere's plasmon needs ε₁ near −3.5 and a small ε₂.", "From 3.21 eV to 3.53 eV, ε₁ is negative for one polarisation and positive for another. But to count as hyperbolic it has to be larger in size than ε₂ in both, and no such range is 0.05 eV wide. Within that stretch it comes nearest at 3.26 eV, where ε is 2.7 + 20i across c and −3.4 + 24i along c.", "The remaining notes are on the crystal's structure and ground state.", "The ground state's bands, in r²SCAN+rVV10, touch or overlap only slightly, and that functional can close a real gap."]}, "run_times": {"this_property": ["r²SCAN+rVV10 single point with independent-particle optics (8 atoms, 245 k-points, 75 empty bands): 35 min on 4 vCPUs (Intel Xeon 6975P-C)."]}}